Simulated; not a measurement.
{"formula": "Sc3ZnN", "space_group": "Pm-3m", "property": "pair of antisites", "of": {"defect": "Sc and Zn on each other's sites", "charge": 0}, "method": {"name": "r²SCAN supercell, relaxed in a fixed cell", "program": "dft", "known_error": "It wasn't checked against measurement; in our tests larger cells changed it by up to 0.52 eV, and may change it by more where the two atoms aren't neighbours or leave their sites."}, "notes": ["Two nearby atoms of unlike elements, from among Sc and Zn, were exchanged in a supercell of 50 atoms that repeats every 9.8 Å, and all atoms were relaxed in the fixed cell."], "caution": "The crystal's structure or ground state is in some doubt; see the notes after the results.", "structure": {"cell": {"a": 4.387}, "sites": [["Sc", "3c", 0, 0.5, 0.5], ["Zn", "1a", 0, 0, 0], ["N", "1b", 0.5, 0.5, 0.5]], "relaxed_in": "r²SCAN", "starting_structure": "a calculated one, made by putting other elements into a structure from the Materials Project or the Crystallography Open Database and relaxing it with the learned potential PET-OMat"}, "values": {"energy_to_exchange_two_nearby_atoms_eV": 4.38}, "ground_state": {"method": "r²SCAN", "program": "dft", "energy_above_hull_meV_per_atom": 11, "magnetic_order": "none"}, "notes_on_the_results": {"notes": ["The pair is Sc–Zn (3.10 Å), whose exchange takes 4.38 eV.", "The mean distance to the atoms that were nearest to each site goes from 2.19 to 2.30 Å with Zn on Sc's site (2 N) and from 3.10 to 3.14 Å with Sc on Zn's site (1 Zn and 11 Sc, which end at 3.04 to 3.21 Å).", "The exchanged atoms' moments: Sc +0.9 μB, against +0.0 on its own site. Each is counted in a sphere whose size follows the atom's shortest bond, so part of a change can come from that. It has a moment of 4.96 μB.", "A learned potential (PET-OMat) gave DFT its first guess, and found no other low minimum by pushing the atoms around this pair, leaving aside any in which it goes back.", "The remaining notes are on the crystal's structure and ground state.", "The crystal lies 11 meV per atom above another structure of this formula, one from OQMD in space group R-3c."]}, "run_times": {"this_property": ["The learned potential PET-OMat, relaxations of a supercell with an antisite pair (50 atoms, 1 defect position): 28 s on 16 vCPUs (AMD EPYC).", "r²SCAN relaxation in a fixed cell, 2 runs (50 atoms, 3×3×3 k-mesh): 1.7 min (spin-polarised, 5 steps) and 1.7 min (6 steps) on 16 vCPUs.", "r²SCAN relaxation in a fixed cell (50 atoms, 3×3×3 k-mesh, 4 steps): 5 s on one H100 GPU.", "r²SCAN single point, 3 runs: from 5 s (5 atoms, 270 k-points) to 5.3 min (50 atoms, 3×3×3 k-mesh, spin-polarised) on 4 vCPUs (Intel Xeon 6975P-C), summing to 5.8 min.", "r²SCAN single point (50 atoms, 180 k-points, spin-polarised): 7.1 min on 16 vCPUs (AMD EPYC).", "Together these used 3.3 vCPU-hours and 5 s of an H100.", "Its runs, timed or not, include those on the perfect crystal."]}}